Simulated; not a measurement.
{"formula": "ScIr2Ga3", "space_group": "Cmcm", "property": "Mössbauer parameters", "of": {"nucleus": "193Ir"}, "method": {"name": "r²SCAN", "program": "dft", "known_error": "These runs use's own PAW data, which differ from the ground state's."}, "notes": ["Spin–orbit coupling is left out, which can move the gradients at and beside Ir. In our tests it moved some heavy elements' by next to nothing, and Bi's in Bi₂Se₃ by over half."], "structure": {"cell": {"a": 8.905, "b": 7.946, "c": 5.611}, "sites": [["Sc", "4c", 0, 0.1093, 0.25], ["Ir", "8e", 0.2656, 0, 0], ["Ga", "4c", 0, 0.4795, 0.25], ["Ga", "8g", 0.1571, 0.7693, 0.25]], "relaxed_in": "r²SCAN", "starting_structure": "a calculated one from the Alexandria database"}, "values": {"sites": {"Ir": {"isomer_shift_mm_per_s": 0.03, "quadrupole_splitting_mm_per_s": -2.71, "Vzz_1e21_V_per_m2": -16.7, "asymmetry": 0.57, "Vzz_axis": "along c"}}}, "ground_state": {"method": "r²SCAN", "program": "dft", "energy_above_hull_meV_per_atom": 92, "magnetic_order": "none"}, "notes_on_the_results": {"notes": ["The parameters are for atoms at rest. Velocities are for the γ ray of 73 keV. The splitting has the sign of eQVzz, for the ground level's tabulated quadrupole moment Q of +751 mb (Stone, IAEA, INDC(NDS)-0833, 2021).", "By Löwdin's projections in the DFT code, Ir's d orbitals hold 8.13 electrons, and dxy + dx²−y² − (dxz + dyz)/2 − dz² is +0.14, with z along the axis of Vzz. These counts move charge from anions to cations, so they compare only between sites with like neighbours, and to about 0.03 electron. A positive imbalance makes Vzz more positive, but uneven p orbitals, which aren't counted, often outweigh it.", "The isomer shift is against Ir metal, from the density at the nucleus by a straight line that is fitted to the measured shifts of 7 sites. So few sites make the known error itself unsure, and five of them are complex ions, which we calculated in salts of our own choice."]}, "run_times": {"this_property": ["r²SCAN single point with electric field gradients (12 atoms, 960 k-points): 50 s on 4 vCPUs (Intel Xeon).", "r²SCAN single point with electric field gradients on a coarser k-mesh as a check (12 atoms, 500 k-points): 76 s on 4 vCPUs (Intel Xeon).", "r²SCAN single point (12 atoms, 500 k-points): 8 s on 16 vCPUs (AMD EPYC).", "Together these used 11 vCPU-minutes."]}}